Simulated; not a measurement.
{"formula": "Bi(TeO3)I", "space_group": "P2_1/c", "property": "surface energy and band edges", "of": {"face": "(2 1 0)", "termination": "Bi, with BiTeO2 at 0.51 Å beneath it as cut"}, "method": {"name": "r²SCAN+rVV10 on a slab, with HSE06 for the band edges that are marked so", "program": "dft", "known_error": "In our tests on ten faces, ionisation energies were on average 0.4 eV off in HSE06 and 0.8 in r²SCAN, and up to 1.1 and 1.7 too low (MgO), and seven faces' affinities 0.3 and 0.4 eV off on average, and up to 0.9 and 1.2; the surface energy is untested."}, "notes": ["The band edges are the crystal's own, and leave out the face's states in the gap.", "Layers, chains or molecules can stay where the learned potential left them, with forces under the limit, so the outer atoms' moves are unsure.", "The slab is bare and stoichiometric. A learned potential (PET-OMat) chose its cut and starting positions, from which r²SCAN+rVV10 relaxed it, with its middle held. A reconstruction may have been missed.", "The remaining notes are on the crystal's structure and ground state.", "Without spin–orbit coupling, a wide gap in r²SCAN+rVV10 of an oxide of Bi is typically within about 10% of the measured edge of absorption.", "With spin–orbit coupling a gap in r²SCAN+rVV10 is usually too narrow, so it needn't be nearer the real one than the gap without."], "caution": "Some of these results are doubtful; see the notes after them.", "structure": {"cell": {"a": 9.074, "b": 7.078, "c": 8.014, "beta": 104.23}, "sites": [["Bi", "4e", 0.0951, 0.1265, 0.328], ["Te", "4e", 0.2371, 0.6784, 0.507], ["I", "4e", 0.3705, 0.1636, 0.6474], ["O", "4e", 0.0696, 0.6473, 0.9721], ["O", "4e", 0.1084, 0.0029, 0.8748], ["O", "4e", 0.2093, 0.6202, 0.7273]], "relaxed_in": "r²SCAN+rVV10", "starting_structure": "a calculated one from the Materials Project", "slab": {"atoms": 120, "thickness_A": 18.7, "surface_cell": {"a": 8.01, "b": 16.82, "gamma": 97.6}}}, "values": {"surface_energy_J_per_m2": 0.42, "ionisation_energy_eV": 5.58, "electron_affinity_eV": 2.87, "ionisation_energy_hse06_eV": 5.89, "electron_affinity_hse06_eV": 2.58, "gap_at_face_eV": 2.56, "empty_surface_states_below_conduction_bottom_eV": 0.14, "tensile_surface_stress_averaged_over_directions_N_per_m": 0.1, "outer_atoms_move_out_from_slab_middle_A": {"Bi": -0.3}}, "ground_state": {"method": "r²SCAN+rVV10", "program": "dft", "energy_above_hull_meV_per_atom": 0, "magnetic_order": "none"}, "notes_on_the_results": {"notes": ["Relaxing moves O atoms by up to 1.5 Å, so the values are of a face that has rearranged, and may no longer end as it was cut.", "The cut breaks 6.0 Bi–O (2.33 to 2.65 Å) and 3.0 Bi–I (3.12 to 3.51 Å) bonds per nm², besides 3.0 Bi–O (2.97 to 3.23 Å) contacts, for the two new faces together.", "The values leave out spin–orbit coupling, which takes the crystal's gap from 2.71 to 2.30 eV, and can move both band edges.", "Another cut of this face gives 0.35 J/m².", "The remaining notes are on the crystal's structure and ground state.", "Learned potentials relaxed some other structures of this formula and put them higher, and DFT didn't calculate them, so one may still be lower.", "The ground state's band edges weren't searched for again with spin–orbit coupling, so its gap with that may be too wide."]}, "run_times": {"this_property": ["The learned potential PET-OMat, first guess at the structure, which DFT may not use (24 atoms): 13 s on 4 vCPUs (Intel Xeon).", "The learned potential PET-OMat, screening and relaxations of candidate slabs, 3 runs (at most 128 atoms): from 1.9 min (1 face) to 8.6 min (15 faces) on 16 vCPUs, summing to 13 min.", "r²SCAN+rVV10 relaxation in a fixed cell, 8 runs (cell with vacuum): from 29 s (48 atoms, 6 k-points, 7 steps) to 1.7 min (120 atoms, 2 k-points, 6 steps) on 16 vCPUs (AMD EPYC), summing to 8.9 min.", "r²SCAN+rVV10 single point, 14 runs: from 9 s (24 atoms, 30 k-points) to 90 s (120 atoms, 6 k-points, cell with vacuum) on 16 vCPUs (AMD EPYC), summing to 7.8 min.", "r²SCAN+rVV10 single point (24 atoms, 3×3×3 k-mesh): 24 s on 4 vCPUs (Intel Xeon).", "r²SCAN+rVV10 single point with band energies, 4 runs (cell with vacuum): from 70 s (72 atoms, 9 k-points, bands at 16 k-points) to 4.5 min (120 atoms, 6 k-points, bands at 17 k-points) on 16 vCPUs (AMD EPYC), summing to 11 min.", "r²SCAN+rVV10 single point with band energies, 2 runs (24 atoms, bands at 1 k-point): 16 s (18 k-points) and 20 s (24 k-points) on 4 vCPUs (AMD EPYC).", "HSE06 single point with band energies (24 atoms, 24 k-points, bands at 3 k-points): 30 s on 32 vCPUs (AMD EPYC).", "HSE06 single point, 4 runs (cell with vacuum): from 81 s (48 atoms, 4 k-points) to 2.1 min (72 atoms, 2 k-points) on 16 vCPUs (AMD EPYC), summing to 7.4 min.", "Together these used 13 vCPU-hours.", "These runs were for 4 cuts of its faces together."]}}